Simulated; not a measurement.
{"formula": "NaAl(AsO4)F", "space_group": "C2/c", "property": "dielectric response", "method": {"name": "r²SCAN perturbation theory, at 0 K", "program": "dft", "known_error": "In our tests against measurements, in r²SCAN, electronic permittivities of main-group and closed-shell compounds were typically 4% too high (65 crystals), and static ones under 20 were 4% off (85, mostly measured at room temperature)."}, "notes": ["The indices and the reflectance, at normal incidence, hold well below the gap and above the vibrations, and the polarisability is by Clausius and Mossotti's relation. A single permittivity is a mean over directions, and the single index and the reflectance follow from the mean electronic permittivity. The principal indices are listed lowest first, and the birefringence is their spread.", "Tensors have x along a and y in the plane of a and b, and a Born tensor is that of the atom at its site's listed position, with a row for each direction of the field. An element's sites are numbered in the structure's order.", "The listed frequencies are harmonic, at Γ and transverse, with each degenerate set given once. Stability away from Γ wasn't calculated.", "The remaining notes are on the crystal's structure and ground state.", "The gap in r²SCAN is typically 20 to 30% too narrow, by our tests."], "values": {"static_permittivity": 7.2, "electronic_permittivity": 2.67, "ionic_permittivity": 4.53, "refractive_index": 1.63, "principal_refractive_indices": [1.616, 1.637, 1.65], "birefringence": 0.034, "reflectance_below_the_gap": 0.058, "electronic_polarisability_Å3_per_formula_unit": 7.55, "static_permittivity_tensor": [[6.91, 0, -0.45], [0, 6.6, 0], [-0.45, 0, 8.08]], "electronic_permittivity_tensor": [[2.63, 0, 0.03], [0, 2.72, 0], [0.03, 0, 2.66]], "born_charges_e": [{"site": "Na", "mean": 1.11, "tensor": [[1.16, 0, -0.05], [0, 1.11, 0], [-0.1, 0, 1.06]]}, {"site": "Al", "mean": 3.26, "tensor": [[3.21, 0.67, -0.09], [0.6, 3.43, -0.19], [0.55, -0.32, 3.16]]}, {"site": "As", "mean": 3.33, "tensor": [[3.23, 0, 0.42], [0, 3.39, 0], [0.17, 0, 3.39]]}, {"site": "O1", "mean": -1.6, "tensor": [[-1.46, 0.32, 0.2], [0.29, -1.85, -0.46], [0.14, -0.5, -1.5]]}, {"site": "O2", "mean": -1.64, "tensor": [[-1.81, -0.49, -0.52], [-0.5, -1.6, -0.3], [-0.59, -0.3, -1.51]]}, {"site": "F", "mean": -1.22, "tensor": [[-1.04, 0, 0.36], [0, -1.04, 0], [0.26, 0, -1.59]]}], "infrared_active_frequencies_cm-1": [120, 182, 186, 212, 251, 252, 290, 313, 315, 321, 348, 376, 384, 438, 468, 498, 522, 548, 565, 572, 828, 830, 873, 916], "permittivity_that_each_adds": [0.88, 0.0, 0.01, 0.18, 0.01, 0.03, 0.06, 0.34, 0.41, 0.3, 0.36, 0.07, 0.55, 0.24, 0.2, 0.02, 0.12, 0.12, 0.15, 0.02, 0.14, 0.16, 0.14, 0.01], "other_optical_frequencies_cm-1": [98, 117, 138, 163, 207, 248, 250, 268, 281, 312, 324, 376, 431, 456, 468, 493, 538, 815, 818, 907, 919], "highest_polar_longitudinal_frequency_cm-1": 966}, "measured": ["Measured: refractive index 1.673 (durangite, natural mineral).", "Measured: refractive index 1.673 (durangite, at 589 nm).", "Measured: size of the birefringence 0.05 (durangite, single crystal, at 589 nm, approximate).", "Measured: size of the birefringence 0.05 (durangite, single crystal, at 589 nm)."], "structure": {"cell": {"a": 6.575, "b": 8.5, "c": 7.009, "beta": 115.5}, "sites": [["Na", "4e", 0, 0.3288, 0.25], ["Al", "4a", 0, 0, 0], ["As", "4e", 0, 0.6857, 0.25], ["O", "8f", 0.1025, 0.2028, 0.6115], ["O", "8f", 0.1994, 0.4361, 0.9157], ["F", "4e", 0, 0.066, 0.25]], "relaxed_in": "r²SCAN", "starting_structure": "a measured one from the Crystallography Open Database"}, "ground_state": {"method": "r²SCAN", "program": "dft", "energy_above_hull_meV_per_atom": 0, "magnetic_order": "none"}, "notes_on_the_results": {"notes": ["Of the 4.53 that the ions add to the mean permittivity, 0.88 comes from the vibration at 120 cm⁻¹ (kinetic energy 87% Na), 0.55 from that at 384 cm⁻¹ (58% O and 34% Al) and 0.41 from that at 315 cm⁻¹ (84% O and 12% As). The polar vibrations' mean frequency, weighted by what each adds and taken over inverse squares, is 226 cm⁻¹.", "The lowest optical vibration's kinetic energy is 46% O, 33% Na and 14% As, and the highest one's 81% O and 15% As.", "The structure's symmetry forbids piezoelectricity."]}, "run_times": {"this_property": ["r²SCAN DFPT Γ-point phonons, permittivity and Born charges with their ground state (16 atoms, 63 k-points, further k-points of its own for the field's response): 38 s on 16 vCPUs (Intel Xeon)."]}}